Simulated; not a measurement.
{"formula": "Fe2Pd6Ag", "space_group": "C2/m", "property": "electric field gradients and quadrupole couplings", "method": {"name": "r²SCAN", "program": "our DFT code", "known_error": "In our tests on 74 crystals, none a known magnet or with a U, 83 quadrupole couplings lay typically 10% from the measured ones, but small ones can be far off, and in four salts with nearly degenerate d orbitals Fe's Mössbauer splittings were mostly 1.6 to 3 times too large."}, "notes": ["The gradients are for atoms at rest. Vzz is the tensor's principal value of largest size. A coupling is the size of eQVzz/h, for the isotope's tabulated quadrupole moment Q (Stone, IAEA, INDC(NDS)-0833, 2021). A site's number counts its element's sites in the structure's order.", "The gradients are those of the magnetic state, whose order, uneven filling of the orbitals or slight distortion can give a site a gradient or an asymmetry that the structure's symmetry forbids. Where it makes a site's atoms differ, the largest is given. An NQR line leaves out the hyperfine field of that order, which would split it.", "The remaining notes are on the crystal's structure and ground state.", "r²SCAN puts the magnetic metals Cr, Fe and Co too low in energy beside many of their compounds, so one that has been made can seem unstable, most of all where that element is among its competing phases.", "r²SCAN can give a metal moments that are too large, or that the real one lacks, and can choose the wrong order."], "caution": "Some of these results are doubtful; see the notes after them.", "values": {"sites": {"Fe": {"Vzz_1e21_V_per_m2": -3.57, "asymmetry": 0.11}, "Pd1": {"Vzz_1e21_V_per_m2": -2.06, "asymmetry": 0.01, "Vzz_axis": "towards a neighbouring Pd", "isotope": "105Pd", "quadrupole_coupling_size_MHz": 32.9, "highest_NQR_line_MHz": 9.88}, "Pd2": {"Vzz_1e21_V_per_m2": -3.45, "asymmetry": 0.76, "Vzz_axis": "at 77° to its shortest bond (to Fe)", "isotope": "105Pd", "quadrupole_coupling_size_MHz": 55.1, "highest_NQR_line_MHz": 15.2}, "Pd3": {"Vzz_1e21_V_per_m2": 3.33, "asymmetry": 0.15, "Vzz_axis": "along its bonds to Fe and Pd", "isotope": "105Pd", "quadrupole_coupling_size_MHz": 53.2, "highest_NQR_line_MHz": 15.9}, "Ag": {"Vzz_1e21_V_per_m2": -0.77, "asymmetry": 0.37}}}, "structure": {"cell": {"a": 8.771, "b": 3.974, "c": 8.167, "beta": 111.55}, "sites": [["Fe", "4i", 0.3447, 0, 0.4388], ["Pd", "4i", 0.0251, 0, 0.3499], ["Pd", "4i", 0.3127, 0, 0.7558], ["Pd", "4i", 0.3411, 0, 0.119], ["Ag", "2a", 0, 0, 0]], "relaxed_in": "r²SCAN", "starting_structure": "a calculated one from the Alexandria database"}, "ground_state": {"method": "r²SCAN", "program": "our DFT code", "energy_above_hull_meV_per_atom": 24, "magnetic_order": "ferromagnetic"}, "notes_on_the_results": {"notes": ["By Löwdin's projections, Pd1's d orbitals hold 9.37 electrons, and dxy + dx²−y² − (dxz + dyz)/2 − dz² is −0.02, with z along the axis of Vzz; Pd2's d orbitals hold 9.39 electrons, and dxy + dx²−y² − (dxz + dyz)/2 − dz² is −0.01, with z along the axis of Vzz; Pd3's d orbitals hold 9.43 electrons, and dxy + dx²−y² − (dxz + dyz)/2 − dz² is +0.04, with z along the axis of Vzz. These counts move charge from anions to cations, so they compare only between sites with like neighbours, and to about 0.03 electron. A positive imbalance makes Vzz more positive, but uneven p orbitals, which aren't counted, often outweigh it.", "The gradient at Pd1, Pd2 and Pd3 is what is left of large parts that cancel. In our repeats of gradients over 0.3 × 10²¹ V/m² that passed our other checks, our DFT code's and VASP's sizes differed by over a quarter at 3 of 36 sites of Pd and 12 of 55 of Pt.", "At Fe and Ag, a coarser mesh of k-points may change the gradient by up to a quarter, or by 0.04 × 10²¹ V/m² where it is small."]}, "run_times": {"this_property": ["Our DFT code, r²SCAN single point with electric field gradients, 2 runs (9 atoms, spin-polarised): 84 s (1,512 k-points) and 3.4 min (3,267 k-points) on 16 vCPUs (AMD EPYC).", "Our DFT code, r²SCAN single point (9 atoms, 800 k-points, spin-polarised): 1.8 min on 16 vCPUs (AMD EPYC).", "Together these used 1.8 vCPU-hours."]}}